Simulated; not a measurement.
{"formula": "Ba2Pt3Si5", "space_group": "Ibam", "property": "electric field gradients and quadrupole couplings", "method": {"name": "r²SCAN", "program": "dft", "known_error": "These runs use's own PAW data, which differ from the ground state's."}, "notes": ["The gradients are for atoms at rest. Vzz is the tensor's principal value of largest size. A coupling is the size of eQVzz/h, for the isotope's tabulated quadrupole moment Q (Stone, IAEA, INDC(NDS)-0833, 2021). A site's number counts its element's sites in the structure's order.", "Spin–orbit coupling is left out, which can move the gradients at and beside Pt. In our tests it moved some heavy elements' by next to nothing, and Bi's in Bi₂Se₃ by over half."], "caution": "Some of these results are doubtful; see the notes after them.", "values": {"sites": {"Ba": {"Vzz_1e21_V_per_m2": 3.95, "asymmetry": 0.65, "isotope": "137Ba", "quadrupole_coupling_size_MHz": 22.5, "highest_NQR_line_MHz": 12.0}, "Pt1": {"Vzz_1e21_V_per_m2": -3.83, "asymmetry": 0.29, "Vzz_axis": "along c"}, "Pt2": {"Vzz_1e21_V_per_m2": -3.45, "asymmetry": 0.02, "Vzz_axis": "at 39° to its shortest bond (to Si)"}, "Si1": {"Vzz_1e21_V_per_m2": -2.86, "asymmetry": 0.58}, "Si2": {"Vzz_1e21_V_per_m2": -4.51, "asymmetry": 0.13}, "Si3": {"Vzz_1e21_V_per_m2": 1.11, "asymmetry": 0.76}}}, "structure": {"cell": {"a": 10.321, "b": 12.29, "c": 6.168}, "sites": [["Ba", "8j", 0.2411, 0.3726, 0], ["Pt", "4a", 0, 0, 0.25], ["Pt", "8j", 0.1106, 0.6302, 0], ["Si", "4b", 0.5, 0, 0.25], ["Si", "8g", 0, 0.2439, 0.25], ["Si", "8j", 0.1306, 0.1185, 0]], "relaxed_in": "r²SCAN", "starting_structure": "a guess, made by putting other elements into a known structure and scaling its cell"}, "ground_state": {"method": "r²SCAN", "program": "dft", "energy_above_hull_meV_per_atom": 92, "magnetic_order": "none"}, "notes_on_the_results": {"notes": ["At Pt2, a coarser mesh of k-points changes the gradient by 8%.", "By Löwdin's projections in the DFT code, Pt1's d orbitals hold 9.00 electrons, and dxy + dx²−y² − (dxz + dyz)/2 − dz² is +0.01, with z along the axis of Vzz; Pt2's d orbitals hold 8.94 electrons, and dxy + dx²−y² − (dxz + dyz)/2 − dz² is −0.01, with z along the axis of Vzz. These counts move charge from anions to cations, so they compare only between sites with like neighbours, and to about 0.03 electron. A positive imbalance makes Vzz more positive, but uneven p orbitals, which aren't counted, often outweigh it.", "The gradient at Pt1 and Pt2 is what is left of large parts that cancel.", "At Ba, Si1, Si2 and Si3, a coarser mesh of k-points may change the gradient by up to a quarter, or by 0.04 × 10²¹ V/m² where it is small.", "We haven't compared a gradient at Pt1 and Pt2 with measurement, so the known error doesn't cover it."]}, "run_times": {"this_property": ["r²SCAN single point with electric field gradients (20 atoms, 540 k-points): 51 s on 4 vCPUs (AMD EPYC).", "r²SCAN single point with electric field gradients on a coarser k-mesh as a check (20 atoms, 256 k-points): 57 s on 4 vCPUs (Intel Xeon).", "r²SCAN single point (20 atoms, 256 k-points): 38 s on 16 vCPUs (Intel Xeon).", "Together these used 17 vCPU-minutes."]}}